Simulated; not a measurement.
{"formula": "Y6CoIn2", "space_group": "Imm2", "property": "electric field gradients and quadrupole couplings", "method": {"name": "r²SCAN", "program": "dft", "known_error": "In our tests on 74 crystals, none a known magnet or with a U, 83 quadrupole couplings lay typically 10% from the measured ones, but small ones can be far off, and in four salts with nearly degenerate d orbitals Fe's Mössbauer splittings were mostly 1.6 to 3 times too large."}, "notes": ["The gradients are for atoms at rest. Vzz is the tensor's principal value of largest size. A coupling is the size of eQVzz/h, for the isotope's tabulated quadrupole moment Q (Stone, IAEA, INDC(NDS)-0833, 2021). A site's number counts its element's sites in the structure's order.", "Spin–orbit coupling is left out, which can move the gradients at and beside In. In our tests it moved some heavy elements' by next to nothing, and Bi's in Bi₂Se₃ by over half.", "The gradients are those of the magnetic state, whose order, uneven filling of the orbitals or slight distortion can give a site a gradient or an asymmetry that the structure's symmetry forbids. Where it makes a site's atoms differ, the largest is given. An NQR line leaves out the hyperfine field of that order, which would split it.", "The remaining notes are on the crystal's structure and ground state.", "r²SCAN puts the magnetic metals Cr, Fe and Co too low in energy beside many of their compounds, so one that has been made can seem unstable, most of all where that element is among its competing phases.", "r²SCAN can give a metal moments that are too large, or that the real one lacks, and can choose the wrong order."], "caution": "The crystal's structure or ground state is in some doubt; see the notes after the results.", "structure": {"cell": {"a": 7.766, "b": 14.797, "c": 8.649}, "sites": [["Y", "2a", 0, 0, 0], ["Y", "2b", 0, 0.5, 0.4384], ["Y", "4c", 0.2249, 0, 0.6081], ["Y", "4d", 0, 0.2105, 0.5334], ["Y", "4d", 0, 0.308, 0.0909], ["Y", "8e", 0.2309, 0.3832, 0.7473], ["Co", "2a", 0, 0, 0.3493], ["Co", "2b", 0, 0.5, 0.9265], ["In", "8e", 0.2075, 0.1683, 0.8617]], "relaxed_in": "r²SCAN", "starting_structure": "a calculated one from the Alexandria database"}, "values": {"sites": {"Y1": {"Vzz_1e21_V_per_m2": -1.46, "asymmetry": 0.16}, "Y2": {"Vzz_1e21_V_per_m2": -4.04, "asymmetry": 0.63}, "Y3": {"Vzz_1e21_V_per_m2": 4.66, "asymmetry": 0.65}, "Y4": {"Vzz_1e21_V_per_m2": -3.58, "asymmetry": 0.37}, "Y5": {"Vzz_1e21_V_per_m2": 2.89, "asymmetry": 0.54}, "Y6": {"Vzz_1e21_V_per_m2": -2.69, "asymmetry": 0.77}, "Co1": {"Vzz_1e21_V_per_m2": 1.35, "asymmetry": 0.55, "isotope": "59Co", "quadrupole_coupling_size_MHz": 13.7, "highest_NQR_line_MHz": 2.84}, "Co2": {"Vzz_1e21_V_per_m2": -6.93, "asymmetry": 0.14, "isotope": "59Co", "quadrupole_coupling_size_MHz": 70.4, "highest_NQR_line_MHz": 15.0}, "In": {"Vzz_1e21_V_per_m2": 14.2, "asymmetry": 0.04, "Vzz_axis": "towards a neighbouring In", "isotope": "115In", "quadrupole_coupling_size_MHz": 265, "highest_NQR_line_MHz": 44.2}}}, "ground_state": {"method": "r²SCAN", "program": "dft", "energy_above_hull_meV_per_atom": 43, "magnetic_order": "ferrimagnetic", "kind_of_order_is_decided_in_this_method": false}, "notes_on_the_results": {"notes": ["Among the atoms of In, Vzz lies along 4 different directions.", "By Löwdin's projections, In's p orbital along the axis of Vzz holds 0.76 electrons, and the two across it 1.00 each on average. These counts move charge from anions to cations, so they compare only between sites with like neighbours, and to about 0.03 electron. In our tests such counts followed large changes of a gradient, but not always those of about 10%.", "At Y1, Y2, Y3, Y4, Y5, Y6, Co1 and Co2, a coarser mesh of k-points may change the gradient by up to a quarter, or by 0.04 × 10²¹ V/m² where it is small.", "The remaining notes are on the crystal's structure and ground state.", "The crystal's relaxation began in space group P-62m with 9 atoms in the primitive cell, and didn't keep that symmetry.", "The magnetic order is undecided, since the runs disagree on how the lowest states rank.", "Against the structure on which the magnetic orders were first compared, the lowest one's relaxation strains the crystal by up to 3.1% and shifts atoms by up to 0.52 Å.", "Relaxed from the crystal's structure, a start with parallel spins ends as low or lower, so the magnetic order is in doubt."]}, "run_times": {"this_property": ["r²SCAN single point with electric field gradients, 2 runs (18 atoms, spin-polarised): 3.8 min (200 k-points) and 5.6 min (432 k-points) on 16 vCPUs.", "r²SCAN single point (18 atoms, 200 k-points, spin-polarised): 3.4 min on 16 vCPUs (Intel Xeon).", "Together these used 3.4 vCPU-hours."]}}